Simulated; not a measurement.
{"formula": "BaLaNiO4", "space_group": "I4mm", "property": "magnetic moments under pressure", "method": {"name": "r²SCAN+U (U = 2.4 eV on Ni), from cells of slightly less and more volume with the shape and atoms relaxed, at 0 K", "program": "dft", "known_error": "In our tests of r²SCAN on three strongly magnetic metals, the net moment's fall with pressure was within 12% of the measured one in two of them, but three times too small in YFe₂, and in 29 crystals whose d ln m/d ln V was 1 or more, another meta-GGA found no magnetic order in half, and typically differed by a factor of two in the rest."}, "notes": ["The remaining notes are on the crystal's structure and ground state.", "r²SCAN+U can choose the wrong magnetic order, or give one to a crystal that really has none."], "caution": "The crystal's structure or ground state is in some doubt; see the notes after the results.", "structure": {"cell": {"a": 3.912, "c": 12.716}, "sites": [["Ba", "2a", 0, 0, 0], ["La", "2a", 0, 0, 0.2798], ["Ni", "2a", 0, 0, 0.642], ["O", "2a", 0, 0, 0.4714], ["O", "2a", 0, 0, 0.7986], ["O", "4b", 0, 0.5, 0.154]], "relaxed_in": "r²SCAN+U (U = 2.4 eV on Ni)", "starting_structure": "a calculated one from the Alexandria database"}, "values": {"log_moment_slope_with_log_volume": 1.27, "hydrostatic_bulk_modulus_GPa": 133}, "ground_state": {"method": "r²SCAN+U", "program": "dft", "energy_above_hull_meV_per_atom": 25, "magnetic_order": "ferromagnetic", "kind_of_order_is_decided_in_this_method": false}, "notes_on_the_results": {"notes": ["With 2% less and more volume (steps of 0.02 in ln V), and the shape and atoms relaxed, in the same magnetic order, the pressure changes by +2.80 and −2.53 GPa, which is a bulk modulus of 133 GPa. Each 1% of volume changes a by 0.33% and c by 0.34%.", "The integral of the spin density's size, which is 0.24 μB per atom, changes by −2.51% when squeezed and by +2.57% when stretched, so d ln m/d ln V is 1.27. The net moment doesn't change.", "The remaining notes are on the crystal's structure and ground state.", "Another structure of this formula, one from our own calculations in space group Cm, lies 20 meV per atom below the crystal.", "The magnetic order is undecided, since the lowest states are too close to rank with confidence.", "The Ni ions lie on a symmetry axis and, by a rough count from the net moment, may have their d level partly filled, and no run started from a Jahn–Teller distortion that alternates from ion to ion. So r²SCAN+U could have missed a gap that needs such a distortion, or an order of the orbitals or charges.", "The crystal comes out as a metal with its U, which suits insulators: a U favours moments, and an order of charges or orbitals that would open a gap can be missed."]}, "run_times": {"this_property": ["r²SCAN+U relaxation in a fixed cell, 7 runs (7 atoms, 972 k-points, spin-polarised): from 17 s (2 steps) to 37 s (5 steps) on 16 vCPUs (AMD EPYC), summing to 3.0 min."]}}